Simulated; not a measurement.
{"series": "Fluorite oxides with 2 Al on cation sites and 1 anion vacancy, in a cell of 32 formula units, as a (111) film at +2% strain", "what_changes": "the host", "about": "These values are gathered from the members' own records, and the series may have further members that aren't given here. A pair of members is compared in the methods that have both. The methods disagree on it if two put it in opposite orders, each by more than any stated margin, and it's otherwise too close to tell if one is within that margin. Signs are counted likewise. A percentage is null where the mean size is within the margin. Agreement between methods doesn't show that they're right.", "quantities": [{"quantity": "the monoclinic (P2₁/c) phase's energy over that of the polar phase in the film's named orientation, in meV per formula unit"}, {"quantity": "the tetragonal (P4₂/nmc) phase's energy over that of the polar phase in the film's named orientation, in meV per formula unit"}, {"quantity": "the best-oriented polar phase's energy over that of the polar phase in the film's named orientation, in meV per formula unit"}, {"quantity": "the polar phase's gap, in eV", "methods_and_checks": ["DFT, from structures that the learned potential PET-MAD proposed. Each semilocal functional has its own relaxations, and any other method is a single point on those of r²SCAN+rVV10. A film is a bulk cell, strained from its own composition's stress-free polar phase. The gap counts a defect's level. The nearest checks against measurements follow. The HSE06 gap, against a film of Hf0.5Zr0.5O2: 6% too high on 1 value (mark 10%). This met our marks."], "members": [{"member": "Hf0.5Zr0.5O2", "note": "The polar phase isn't kept in PBEsol and LDA.", "r²SCAN+rVV10": 3.98, "r²SCAN": 4.01}, {"member": "HfO2", "note": "The polar phase isn't kept in r²SCAN, PBEsol and LDA.", "r²SCAN+rVV10": 4.22}, {"member": "ZrO2", "note": "Its own record lists a doubt. The cell that is listed as the polar phase is strongly distorted, and lies 25% of the way to the tetragonal phase.", "r²SCAN+rVV10": 3.96, "r²SCAN": 4.02, "PBEsol": 3.53, "LDA": 3.51}], "agreement": {"margin": 0.03, "all methods": {"on_each_member's_sign": {"agree": 3, "disagree": 0}, "on_each_pair's_order": {"agree": 2, "disagree": 0, "too_close_to_tell": 1}}, "r²SCAN against r²SCAN+rVV10": {"on_each_member's_sign": {"agree": 2, "disagree": 0}, "on_each_pair's_order": {"agree": 0, "disagree": 0, "too_close_to_tell": 1}, "mean_difference": 0.045, "mean_absolute_difference_as_percent_of_the_mean_size": 1.1, "mean_absolute_difference_in_changes_between_members_as_percent_of_their_mean_size": null}}}, {"quantity": "the barrier to uniform reversal by the tetragonal structure, in meV per formula unit"}, {"quantity": "the barrier to uniform reversal across the cation planes, in meV per formula unit"}, {"quantity": "the barrier on the lowest free path found, in meV per formula unit"}, {"quantity": "the polarisation that reverses by the tetragonal structure, in μC/cm²", "methods_and_checks": ["DFT, from structures that the learned potential PET-MAD proposed. Each semilocal functional has its own relaxations, and any other method is a single point on those of r²SCAN+rVV10. A film is a bulk cell, strained from its own composition's stress-free polar phase. The nearest checks against measurements follow, for r²SCAN+rVV10. The polarisation by the tetragonal route, against spontaneous ones inferred from Y-doped HfO2 films: 12% off on 3 values (mark 20%). This met our marks. That polarisation, against √3 times the remanent one of (111) HfO2 films with Ce, Y or Zr: 2.1 times as large on 5 values (mark 20%); the changes are 46% off; 2 of 2 go the right way. This missed our marks. A remanent value counts only the part of a film that is polar and switches."], "members": [{"member": "Hf0.5Zr0.5O2", "note": "The polar phase isn't kept in PBEsol and LDA.", "r²SCAN+rVV10": 35.8, "r²SCAN": 33.3}, {"member": "HfO2", "note": "The polar phase isn't kept in r²SCAN, PBEsol and LDA.", "r²SCAN+rVV10": 35.3}, {"member": "ZrO2", "note": "No value, as the reversed state relaxed to a structure nearer to the tetragonal phase."}]}, {"quantity": "the polarisation that reverses across the cation planes, in μC/cm²", "methods_and_checks": ["DFT, from structures that the learned potential PET-MAD proposed. Each semilocal functional has its own relaxations, and any other method is a single point on those of r²SCAN+rVV10. A film is a bulk cell, strained from its own composition's stress-free polar phase. The nearest checks against measurements follow, for r²SCAN+rVV10. The polarisation by the tetragonal route, against spontaneous ones inferred from Y-doped HfO2 films: 12% off on 3 values (mark 20%). This met our marks. That polarisation, against √3 times the remanent one of (111) HfO2 films with Ce, Y or Zr: 2.1 times as large on 5 values (mark 20%); the changes are 46% off; 2 of 2 go the right way. This missed our marks. A remanent value counts only the part of a film that is polar and switches."], "members": [{"member": "Hf0.5Zr0.5O2", "note": "The polar phase isn't kept in PBEsol and LDA.", "r²SCAN+rVV10": 80.1, "r²SCAN": 81.2}, {"member": "HfO2", "note": "The polar phase isn't kept in r²SCAN, PBEsol and LDA.", "r²SCAN+rVV10": 79.9}, {"member": "ZrO2", "note": "Its own record lists a doubt. The cell that is listed as the polar phase is strongly distorted, and lies 25% of the way to the tetragonal phase.", "r²SCAN": 81.8, "PBEsol": 80.0, "LDA": 80.1}]}]}